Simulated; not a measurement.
{"formula": "Mg3Au", "space_group": "P6_3/mmc", "property": "Mössbauer parameters", "of": {"nucleus": "197Au"}, "method": {"name": "r²SCAN", "program": "dft", "known_error": "Those of linear gold(I) were 11 to 38% too small, and those of square-planar gold(III) up to 1.9 mm/s off, most of all where the measured one is near zero."}, "notes": ["Spin–orbit coupling is left out, which can move the gradients at and beside Au. In our tests it moved some heavy elements' by next to nothing, and Bi's in Bi₂Se₃ by over half.", "The line was fitted to shifts from −1.47 to +2.45 mm/s, so one outside that range may be further off.", "The remaining notes are on the crystal's structure and ground state.", "A real form can lie above another if it is made at high pressure or temperature. DFT can also misrank two forms, as r²SCAN puts rutile above anatase, and hcp Co above bcc."], "caution": "The crystal's structure or ground state is in some doubt; see the notes after the results.", "structure": {"cell": {"a": 4.675, "c": 8.461}, "sites": [["Mg", "2b", 0, 0, 0.25], ["Mg", "4f", "1/3", "2/3", 0.5771], ["Au", "2c", "1/3", "2/3", 0.25]], "relaxed_in": "r²SCAN", "starting_structure": "a calculated one from the Materials Project"}, "values": {"sites": {"Au": {"isomer_shift_mm_per_s": null, "quadrupole_splitting_mm_per_s": -0.69, "Vzz_1e21_V_per_m2": -6.51, "asymmetry": 0, "Vzz_axis": "along c (towards a neighbouring Mg)"}}}, "ground_state": {"method": "r²SCAN", "program": "dft", "energy_above_hull_meV_per_atom": 19, "magnetic_order": "none"}, "notes_on_the_results": {"notes": ["The parameters are for atoms at rest. Velocities are for the γ ray of 77.3 keV. The splitting has the sign of eQVzz, for the ground level's tabulated quadrupole moment Q of +547 mb (Stone, IAEA, INDC(NDS)-0833, 2021).", "At Au the isomer shift comes out as +4.78 mm/s.", "By Löwdin's projections in the DFT code, Au's d orbitals hold 9.81 electrons, and dxy + dx²−y² − (dxz + dyz)/2 − dz² is 0.00, with z along the axis of Vzz. These counts move charge from anions to cations, so they compare only between sites with like neighbours, and to about 0.03 electron. A positive imbalance makes Vzz more positive, but uneven p orbitals, which aren't counted, often outweigh it.", "The isomer shift is against a source in Pt, from the density at the nucleus by a straight line that is fitted to the measured shifts of 12 sites. It misses those by nearly a fifth of their range, so the shift isn't given as a value.", "The remaining notes are on the crystal's structure and ground state.", "The crystal lies 19 meV per atom above another structure of this formula, a measured one (COD 1510235) in space group P-3c1."]}, "run_times": {"this_property": ["r²SCAN single point with electric field gradients (8 atoms, 3,000 k-points): 74 s on 4 vCPUs (Intel Xeon).", "r²SCAN single point with electric field gradients on a coarser k-mesh as a check (8 atoms, 1,568 k-points): 49 s on 4 vCPUs (Intel Xeon).", "r²SCAN single point (8 atoms, 726 k-points): 11 s on 4 vCPUs (AMD EPYC).", "Together these used 8.9 vCPU-minutes."]}}